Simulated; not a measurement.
{"formula": "MgO", "space_group": "R-3m", "property": "lattice thermal conductivity", "of": {"temperature_K": 300}, "method": {"name": "the phonons' Boltzmann equation with three-phonon, four-phonon and isotope scattering, and wave-like tunnelling between branches, on forces from r²SCAN", "program": "The DFT code, phono3py 4.13 and FourPhonon 1.3, with our own scripts for the force constants", "known_error": "In our test of r²SCAN near 300 K on 44 crystals that are bonded in three dimensions, it lay typically 13% above single crystals' measured values and 50% above polycrystals', and one in ten was off by a factor of 2."}, "notes": ["The conductivity is a mean over directions, for the perfect lattice as it is at 0 K, whether or not that survives to this temperature.", "The force constants were fitted to the forces in 84 randomly displaced supercells, with Born charges found by perturbation theory with r²SCAN.", "The strongest bonds set the cubic forces' share, which says little of a loosely held atom.", "The carriers' medians are weighted by the heat that each mode carries, and that of the free path needn't be the product of the other two. These medians follow whichever modes still carry the heat, so more scattering can raise them.", "Branches are counted from the lowest at each wavevector.", "The phonons' mesh has 507 wavevectors, and a listed mode's share of the heat is that of all its equivalent wavevectors together. The modes nearest Γ also stand for the longer waves that the mesh misses, so their shares, and those of the lowest frequencies, depend on the mesh.", "Tunnelling between branches is in the conductivity, and is left out of the shares of the heat and of the medians.", "An element's sites are numbered in the order in which the structure lists them.", "Wavevectors q are in the reciprocal axes of the conventional cell.", "The remaining notes are on the crystal's structure and ground state.", "The gap in r²SCAN is typically 20 to 30% too narrow, by our tests."], "values": {"conductivity_W_per_m_K": 21, "conductivity_by_axis_W_per_m_K": {"a": 23, "b": 23, "c": 15}, "isotopically_pure_conductivity_W_per_m_K": 22, "conductivity_in_100_nm_grains_W_per_m_K": 16, "conductivity_by_axis_within_one_100_nm_grain_W_per_m_K": {"a": 20, "b": 20, "c": 9.4}, "frequency_below_which_heat_is_carried_in_100_nm_grains_cm-1": {"50%": 250, "90%": 402}, "percent_of_heat_by_the_lowest_three_branches_in_100_nm_grains": 17, "lattice_thermal_diffusivity_mm2_per_s": 6.3, "isochoric_heat_capacity_MJ_per_m3_K": 3.28, "heat_carriers": {"median_free_path_nm": 13, "median_speed_km_per_s": 4.9, "median_lifetime_ps": 2.6, "percent_of_heat_capacity_that_carries_half_the_heat": 4.3}, "frequency_below_which_heat_is_carried_cm-1": {"50%": 225, "90%": 382}, "percent_of_heat_by_frequency_cm-1": {"0 to 100": 21, "100 to 150": 10, "150 to 200": 11, "200 to 250": 17, "250 to 300": 15, "300 to 350": 12, "350 to 400": 6, "400 to 450": 4, "over 450": 4}, "percent_of_heat_by_branch": {"1": 5, "2": 9, "3": 4, "4": 11, "5": 13, "6": 4, "7 to 48": 53}, "modes_that_carry_the_most_heat": [{"branch": 5, "at": "q = (0, 0, 1)", "equivalent_wavevectors": 2, "frequency_cm-1": 60, "speed_km_per_s": 11, "lifetime_ps": 95, "percent_of_heat": 6.8}, {"branch": 4, "at": "q = (1/13, 0, 0)", "equivalent_wavevectors": 6, "frequency_cm-1": 99, "speed_km_per_s": 9.7, "lifetime_ps": 10, "percent_of_heat": 3.5}, {"branch": 2, "at": "q = (1/13, 0, 0)", "equivalent_wavevectors": 6, "frequency_cm-1": 61, "speed_km_per_s": 6.0, "lifetime_ps": 15, "percent_of_heat": 1.9}, {"branch": 2, "at": "q = (1/13, 0, 1)", "equivalent_wavevectors": 6, "frequency_cm-1": 68, "speed_km_per_s": 7.4, "lifetime_ps": 10, "percent_of_heat": 1.6}, {"branch": 2, "at": "q = (0, 1/13, 1)", "equivalent_wavevectors": 6, "frequency_cm-1": 69, "speed_km_per_s": 7.4, "lifetime_ps": 9.4, "percent_of_heat": 1.5}, {"branch": 5, "at": "q = (0, 1/13, 1)", "equivalent_wavevectors": 6, "frequency_cm-1": 103, "speed_km_per_s": 8.2, "lifetime_ps": 5.4, "percent_of_heat": 1.1}, {"branch": 5, "at": "q = (1/13, 0, 1)", "equivalent_wavevectors": 6, "frequency_cm-1": 105, "speed_km_per_s": 8.9, "lifetime_ps": 4.6, "percent_of_heat": 1.1}, {"branch": 4, "at": "q = (0, 1/13, 1)", "equivalent_wavevectors": 6, "frequency_cm-1": 100, "speed_km_per_s": 7.0, "lifetime_ps": 11, "percent_of_heat": 1.0}], "heat_capacity_weighted_anharmonic_linewidth_percent_of_frequency": 1.1, "cubic_forces_at_classical_thermal_displacements_percent_of_harmonic": 13, "four_phonon_percent_of_heat_carrying_phonons_scattering": 10, "tunnelling_percent_of_conductivity": 6}, "measured": ["Measured on MgO (Fm-3m): thermal conductivity 42 W/(m K) (ceramic, 293 K, commercial material).", "Measured on MgO (cubic, Fm-3m): thermal conductivity 37.7 W/(m K) (311 K).", "Measured on MgO (Fm-3m): thermal conductivity 36 W/(m K) (approximate value).", "Measured on MgO (Fm-3m): thermal conductivity 60 W/(m K) (295 K).", "Measured on MgO (Fm-3m): thermal conductivity 36 W/(m K) (filler material).", "Measured on MgO (Fm-3m): thermal conductivity 34.3 W/(m K) (ceramic, 293 K, 3-7% porosity).", "Measured on MgO (Fm-3m): thermal conductivity 38 W/(m K) (polycrystal, 311 K, spectroscopically pure)."], "structure": {"cell": {"a": 2.961, "c": 59.244}, "sites": [["Mg", "3a", 0, 0, 0], ["Mg", "3b", 0, 0, 0.5], ["Mg", "6c", 0, 0, 0.0846], ["Mg", "6c", 0, 0, 0.2077], ["Mg", "6c", 0, 0, 0.3756], ["O", "6c", 0, 0, 0.1461], ["O", "6c", 0, 0, 0.2692], ["O", "6c", 0, 0, 0.3129], ["O", "6c", 0, 0, 0.4385]], "relaxed_in": "r²SCAN", "starting_structure": "a calculated one from the Alexandria database"}, "ground_state": {"method": "r²SCAN", "program": "dft", "energy_above_hull_meV_per_atom": 66, "magnetic_order": "none"}, "notes_on_the_results": {"notes": ["The conductivity would be 14% higher without four-phonon scattering, and 6% lower in the relaxation-time approximation.", "Our own correction for the longest sound waves, which phono3py's mesh samples poorly, gives 6% of the conductivity.", "The grains' walls are taken to scatter every phonon. The conductivity in grains includes 1.2 W/(m K) of tunnelling, which was calculated again with the walls' scattering added to the modes' widths. The values by axis within one grain include tunnelling.", "Tunnelling isn't calculated again for the mean values without four-phonon scattering and with one isotope of each element, but is held at 1.2 W/(m K).", "By the fitted force constants, the lowest optical mode at Γ is 59 cm⁻¹, moving the atoms mostly perpendicular to c, with 54% of its kinetic energy on Mg (26% on Mg1) and 46% on O (34% on O3); and the lowest mode of the waves that double the cell, at q = (0, 0, 3/2), is 27 cm⁻¹, moving the atoms mostly perpendicular to c, with 59% of its kinetic energy on Mg (23% on Mg4 and 19% on Mg3) and 41% on O (15% on O1 and 14% on O4). Under 40 cm⁻¹ the fit can be off by tens of cm⁻¹, and can hide a weak instability. A mode can be low because its atoms are heavy, so these shares needn't show which atom is held most loosely.", "A separate calculation of its harmonic spectrum, by frozen waves, found no imaginary mode at its own wavevectors.", "The remaining notes are on the crystal's structure and ground state.", "The crystal lies 66 meV per atom above another structure of this formula, a measured one (COD 9006768) in space group Fm-3m."]}, "run_times": {"this_property": ["Drawing of randomly displaced supercells: 2 s on 4 vCPUs (AMD EPYC).", "r²SCAN single point, 64 runs: from 5 s (80 atoms, 6 k-points) to 16 s (80 atoms, 5 k-points) on 16 vCPUs, summing to 9.0 min.", "r²SCAN single point, 24 runs: from 12 s (64 atoms, 4 k-points) to 20 s (48 atoms, 10 k-points) on 4 vCPUs (AMD EPYC), summing to 7.1 min.", "r²SCAN DFPT permittivity and Born charges with their ground state (16 atoms, 64 k-points, further k-points of its own for the field's response): 12 s on 16 vCPUs (AMD EPYC).", "phono3py and FourPhonon, phonon Boltzmann transport with three-phonon scattering and randomly sampled four-phonon processes, after a fit of force constants to given forces (16 atoms, 507 three-phonon q-points): 3.8 min on 16 vCPUs (Intel Xeon).", "Together these used 4.0 vCPU-hours."]}}